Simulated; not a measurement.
{"formula": "Li5Co2MnO8", "space_group": "P1", "property": "effective masses", "method": {"name": "r²SCAN+U without spin–orbit coupling or phonons, as the bare bands' conductivity masses, averaged over each edge's carriers at 300 K", "program": "The DFT code and BoltzTraP2 26.3.1"}, "notes": ["A carrier's mass is the harmonic mean over directions.", "The distance to the next band is the least at one k-point, among the states within 0.1 eV of the edge.", "The moments are held in their order, which a real crystal may have lost at 300 K. Another order, even of nearly the same energy, can halve or double a heavy mass.", "Values are capped at 50 mₑ. A heavier mass is only rough, and the interpolation's noise can make it far too light.", "These masses can depend strongly on the U, and with the same U two codes differed by a quarter in one of our tests. Real carriers in such a crystal may hop as small polarons, which are left out.", "The remaining notes are on the crystal's structure and ground state.", "In our tests on oxides, the gap in r²SCAN with a U missed measured ones by 0.5 eV on average, and was about as often too wide as too narrow.", "r²SCAN+U can choose the wrong magnetic order, or give one to a crystal that really has none."], "caution": "Some of these results are doubtful; see the notes after them.", "structure": {"cell": {"a": 4.876, "b": 4.956, "c": 5.63, "alpha": 73.25, "beta": 89.95, "gamma": 80.88}, "sites": [["Li", "1a", 0, 0, 0], ["Li", "1a", 0.0041, -0.0011, 0.5065], ["Li", "1a", 0.5185, 0.9973, 0.744], ["Li", "1a", 0.5196, 0.9854, 0.2629], ["Li", "1a", 0.7606, 0.4951, 0.625], ["Co", "1a", 0.2601, 0.4943, 0.3794], ["Co", "1a", 0.7601, 0.495, 0.1319], ["Mn", "1a", 0.2605, 0.4956, 0.871], ["O", "1a", 0.1257, 0.2748, 0.183], ["O", "1a", 0.1557, 0.2656, 0.6911], ["O", "1a", 0.3643, 0.7252, 0.5731], ["O", "1a", 0.3949, 0.7147, 0.0731], ["O", "1a", 0.6211, 0.2756, 0.9502], ["O", "1a", 0.6263, 0.2722, 0.4177], ["O", "1a", 0.8958, 0.714, 0.3056], ["O", "1a", 0.8975, 0.7179, 0.8384]], "relaxed_in": "r²SCAN+U (U = 2.3 eV on Co and 1.7 eV on Mn)", "starting_structure": "a calculated one from the Alexandria database"}, "values": {"electron_mass_mₑ": "over 50", "electron_masses_by_direction_mₑ": {"at 5° from [111]": "over 50", "at 18° from [10−1]": "over 50", "at 19° from [1−10]": "over 50"}, "electron_density_of_states_mass_mₑ": 28, "effective_density_of_conduction_states_at_300_K_per_cm3": 3.6e+21, "distance_to_the_next_conduction_band_of_its_spin_eV": 0.27, "hole_mass_mₑ": 10, "hole_masses_by_direction_mₑ": {"at 10° from a": 6.4, "at 10° from c": 11, "at 2° from the normal to the ac plane": 23}, "hole_density_of_states_mass_mₑ": 13, "effective_density_of_valence_states_at_300_K_per_cm3": 1.2e+21, "distance_to_the_next_valence_band_of_its_spin_eV": 0.0}, "ground_state": {"method": "r²SCAN+U", "program": "dft", "energy_above_hull_meV_per_atom": 10, "magnetic_order": "antiferromagnetic"}, "notes_on_the_results": {"notes": ["Electrons: 100 mₑ at 5° from [111], 140 at 18° from [10−1] and 660 at 19° from [1−10], with a harmonic mean of 160. Their density-of-states mass, with all bands and valleys, is 27.6 mₑ. At the edge's own wavevector, the next band of its spin lies 0.37 eV higher. Among the states within 0.1 eV of the edge, that vertical distance falls to about 0.27 eV.", "The gap of these bands, 1.64 eV, is well under HSE06's, 2.77, but HSE06 can overstate the gaps of such compounds, so either may be the nearer.", "The magnetic cell is twice as large as the crystal's primitive cell. That folds the bands, so the next band can be the same one, brought from another wavevector."], "on_the_method": {"known_error": "We have no test on magnets or on bands as narrow as its electrons' and holes', whose masses depend strongly on the functional and the U, and whose real carriers often hop as small polarons."}}, "run_times": {"this_property": ["r²SCAN+U single point with band energies, 6 runs (32 atoms, 168 k-points, spin-polarised): from 59 s (bands at 1 k-point) to 2.0 min (bands at 287 k-points) on 16 vCPUs, summing to 9.1 min.", "BoltzTraP2, band interpolation and Boltzmann transport (32 atoms, 16 bands, 386 irreducible k-points): 11 s on 4 vCPUs (Intel Xeon).", "Together these used 2.4 vCPU-hours."]}}